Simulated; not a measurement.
{"formula": "SrTiRh", "space_group": "P4/nmm", "property": "plasma frequency and Fermi velocity", "method": {"name": "r²SCAN", "program": "The DFT code and BoltzTraP2 26.3.1", "known_error": "In our tests on 28 metals, its plasma frequencies missed the measured ones by 13% in the median and were mostly too high, most of all in the magnets Fe and FeSn, at 1.7 and 2.6 times the measured."}, "notes": ["BoltzTraP2 interpolated the bands from 312 irreducible k-points. The sums over the Fermi surface are at 300 K, without spin–orbit coupling. The plasma frequency is Drude's, unscreened. All electrons are taken to have one mean free path λ, which isn't calculated. Correlations that make electrons heavier are left out."], "values": {"plasma_frequency_eV": 2.45, "rms_fermi_velocity_1e5_m_per_s": 2.48, "resistivity_times_mean_free_path_1e-16_ohm_m2": 23.0, "lowest_plasma_frequency_eV": 1.37, "highest_plasma_frequency_eV": 2.84, "resistivity_times_mean_free_path_along_best_axis_1e-16_ohm_m2": 17.6, "resistivity_times_mean_free_path_along_worst_axis_1e-16_ohm_m2": 59.3}, "structure": {"origin_choice": 2, "cell": {"a": 4.265, "c": 8.713}, "sites": [["Sr", "2c", 0.25, 0.25, 0.3236], ["Ti", "2a", 0.75, 0.25, 0], ["Rh", "2c", 0.25, 0.25, 0.8482]], "relaxed_in": "r²SCAN", "starting_structure": "a calculated one from the Alexandria database"}, "ground_state": {"method": "r²SCAN", "program": "dft", "energy_above_hull_meV_per_atom": 88, "magnetic_order": "none"}, "notes_on_the_results": {"notes": ["The plasma frequency is 2.84 eV in the ab plane and 1.37 along c, with a root mean square of 2.45. On their own k-mesh, these sums have 0.98 states per eV and atom at the Fermi level.", "The resistivity times λ is 17.6 × 10⁻¹⁶ Ω m² in the ab plane and 59.3 along c, with a harmonic mean of 23.0."]}, "run_times": {"this_property": ["r²SCAN single point with band energies, 2 runs (6 atoms, 294 k-points): 12 s (bands at 126 k-points) and 15 s (bands at 60 k-points) on 4 vCPUs (AMD EPYC).", "r²SCAN single point with band energies, 3 runs (6 atoms, 294 k-points): from 7 s (bands at 312 k-points) to 10 s (bands at 320 k-points) on 16 vCPUs (AMD EPYC), summing to 25 s.", "BoltzTraP2, band interpolation and Boltzmann transport, 3 runs (6 atoms, 4 bands): from 3 s (60 irreducible k-points) to 5 s (312 irreducible k-points) on 4 vCPUs (AMD EPYC), summing to 11 s.", "Together these used 9.2 vCPU-minutes."]}}